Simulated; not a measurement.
{"formula": "ScMgCu10", "space_group": "Pmmm", "property": "relaxed structure and formation energy", "method": {"name": "r²SCAN", "program": "dft", "known_error": "On alloys and other crystals with few anions or none in our tests, it missed measured formation enthalpies by 0.05 eV per atom and volumes by 1.5% on average. Its competing phases and elements may have used any of our builds. Put on one zero, their energies agreed within 0.13 meV per atom in nine of ten, but about one magnetic run in fifty ended in another state."}, "notes": ["A learned potential took the relaxation's first steps, and DFT finished it. No distortion of lower symmetry was looked for, except any that an order of spins or orbitals brings, so the crystal may be unstable against one.", "The hull is built from a list of measured and predicted phases of these elements, in the same method. Most of those were relaxed by a learned potential and then loosely by DFT, which in a few left the potential's cell as it was.", "In our tests the cohesive energies of 22 transition metals missed by 0.4 eV per atom on average, and a compound carries its elements' errors in proportion.", "The states at the Fermi level are averaged over about 0.1 eV.", "A label such as Cu1 counts that element's sites, in the structure's order.", "The formation energy is relative to hcp Sc (ferromagnetic in r²SCAN, unlike the real metal; the moments lower that metal by about 40 meV per Sc atom), hcp Mg and fcc Cu.", "Our list of phases has no other structure of this formula, so none was compared."], "structure": {"cell": {"a": 4.051, "b": 4.832, "c": 8.35}, "sites": [["Sc", "1a", 0, 0, 0], ["Mg", "1g", 0, 0.5, 0.5], ["Cu", "1d", 0.5, 0, 0.5], ["Cu", "1f", 0.5, 0.5, 0], ["Cu", "2q", 0, 0, 0.3358], ["Cu", "2r", 0, 0.5, 0.1699], ["Cu", "4v", 0.5, 0.2477, 0.2482]], "relaxed_in": "r²SCAN", "before_relaxation": {"source": "a calculated one from the Alexandria database", "space_group": "Pmmm", "cell": {"a": 4.093, "b": 4.895, "c": 8.463}, "sites": [["Sc", "1a", 0, 0, 0], ["Mg", "1g", 0, 0.5, 0.5], ["Cu", "1d", 0.5, 0, 0.5], ["Cu", "1f", 0.5, 0.5, 0], ["Cu", "2q", 0, 0, 0.3368], ["Cu", "2r", 0, 0.5, 0.1696], ["Cu", "4v", 0.5, 0.2475, 0.2475]]}}, "values": {"formation_energy_eV_per_atom": -0.067, "energy_above_hull_meV_per_atom": 47, "cohesive_energy_eV_per_atom": 3.79, "band_gap_eV": 0.0, "states_at_fermi_level_per_eV_per_atom": 0.42, "unenhanced_sommerfeld_coefficient_mJ_per_K2_per_mol_of_atoms": 1.0, "density_g_per_cm3": 7.16, "volume_Å3_per_atom": 13.62, "magnetic_order": "none", "dimensions_of_bonding": 3, "is_polar": false, "nearest_neighbours_Å": {"Cu–Cu": 2.39, "Mg–Cu": 2.76, "Sc–Cu": 2.8}, "neighbours": {"Sc": "18 Cu (6 at 2.80, 8 at 3.14 and 4 at 3.15 Å)", "Mg": "18 Cu (6 at 2.76 to 2.78 and 12 at 3.15 to 3.16 Å)", "Cu1": "8 Cu (4 at 2.42 and 4 at 2.45 Å) and 4 Mg at 3.15 Å [distorted icosahedron]", "Cu2": "8 Cu (4 at 2.40 and 4 at 2.47 Å) and 4 Sc at 3.15 Å [distorted icosahedron]", "Cu3": "9 Cu at 2.45 to 2.78 Å, 2 Mg at 2.78 Å and 1 Sc at 2.80 Å", "Cu4": "9 Cu (6 at 2.45 to 2.47 and 3 at 2.78 to 2.84 Å), 1 Mg at 2.76 Å and 2 Sc at 2.80 Å", "Cu5": "8 Cu at 2.39 to 2.46 Å, 2 Sc at 3.14 Å and 2 Mg at 3.16 Å [distorted icosahedron]"}, "lowest_mixture_of_other_formulas": [{"formula": "ScCu5", "space_group": "F-43m", "share_of_atoms": 0.5, "formation_energy_eV_per_atom": -0.166, "structure_is_by_analogy": true}, {"formula": "MgCu2", "space_group": "Fd-3m", "share_of_atoms": 0.25, "formation_energy_eV_per_atom": -0.126, "structure_is_from": "the Materials Project"}, {"formula": "Cu", "share_of_atoms": 0.25}], "energy_above_that_mixture_meV_per_atom": 47}, "notes_on_the_results": {"notes": ["No lower state came from starting with parallel or opposed spins."]}, "run_times": {"relaxation_and_ground_state": ["The learned potential PET-MAD, first guess at the structure, which DFT may not use (12 atoms): 23 s on 4 vCPUs (AMD EPYC).", "r²SCAN single point, 9 runs (12 atoms): from 7 s (216 k-points, light settings) to 56 s (540 k-points) on 4 vCPUs, summing to 4.0 min.", "r²SCAN single point, 5 runs (24 atoms, spin-polarised, light settings): from 11 s (112 k-points) to 27 s (90 k-points) on 16 vCPUs, summing to 84 s.", "r²SCAN relaxation, 2 runs (12 atoms, 5 steps): 13 s (252 k-points) and 27 s (540 k-points) on 16 vCPUs (Intel Xeon).", "r²SCAN single point with band energies (12 atoms, 280 k-points, bands at 250 k-points): 10 s on 16 vCPUs (AMD EPYC).", "Together these used 53 vCPU-minutes."]}}